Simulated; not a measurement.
{"material": "A free film of polar orthorhombic (Pca2₁) HfO2 with (101) faces, 8 layers of cations thick, at +1.5% biaxial strain, with 1 × (OH⁻ added on the polarisation's positive face and H⁺ added on its negative one) in the cell", "series": ["A free film of polar orthorhombic (Pca2₁) HfO2 with (101) faces, 8 layers of cations thick, with 1 × (OH⁻ added on the polarisation's positive face and H⁺ added on its negative one) in the cell. What changes is the strain.", "A free film of polar orthorhombic (Pca2₁) HfO2 with (101) faces, 8 layers of cations thick, at +1.5% biaxial strain. What changes is what cancels the polarisation's bound charge.", "A free film of a compound in the phase polar orthorhombic (Pca2₁) with (101) faces, 8 layers of cations thick, at +1.5% biaxial strain, with 1 × (OH⁻ added on the polarisation's positive face and H⁺ added on its negative one) in the cell. What changes is the compound."], "method": "Plane-wave PAW DFT in VASP 6.6.1, with static nuclei and a 600 eV cutoff, on a neutral periodic film of Hf16O33H2 with 14 Å of vacuum and a dipole correction. It was cut from the crystal's r²SCAN+rVV10 structure (indexed on a cell of 5.225, 5.015 and 5.038 Å at 90.0°, 90.0° and 90.0°), with a face of 5.090 × 7.367 Å at 90.0°. Energies are on a 2×1 k-mesh that is shifted off Γ. Levels are on a 2×2 one with Γ, which can miss a band's edge, and so are HSE06's energies, as differences from r²SCAN+rVV10's. One-shot HSE06 is HSE06's energy and levels on r²SCAN+rVV10's orbitals, without self-consistency. There is no vibrational energy, substrate or electrode. The learned potential PET-MAD, with an electrostatic term of ours, relaxed 792 arrangements of a face on 1 cut of the crystal, with the inside held, and then 48 whole films. It also relaxed 1 start made from the forms that like films take at another thickness or strain, in a smaller cell or in a like compound. With steps from PET-MAD, r²SCAN+rVV10 relaxed 3 structures, and this is the lowest that keeps the phase. The others ended +0.02 and +0.04 eV from it. No larger cell was searched, and no other phase unless this film or a like one fell into it. Every atom was free, with no symmetry. The other functionals' values are single points on that structure and on its crystal's. By our own marks, a film keeps its phase if at most a twentieth of its middle layers' bonds break, as few are new, and as vectors they lie within 0.35 Å of the crystal's on average. A bond that moves by over 1.2 Å counts as broken.", "known_errors": ["We have no measured energy for this sort of ending.", "The crystals' ionisation energies in HSE06, one-shot or self-consistent, against 9 from photoemission on oxides and GaN: 7% off on average (our mark is 10%), and 3 are too large in size; the changes between them are 71% off (mark 50%), and 24 of 27 go the right way. This missed our marks.", "A search with twice the effort, from another seed, found a lower form, by over 0.02 J/m², in 3 of 34 films with an ending or moved ions that keep their phase. The largest gain was 0.09 J/m², or 8% of their mean surface energy.", "The records give the forms so found, but a film with no such start may have missed as much.", "With hydrogen on the faces, the levels depend on which of several nearly tied arrangements is lowest. In 33 of our first 94 watered films with several forms, those within 0.1 eV of each other differed by over 0.5 eV in the vacuum's step, and by up to 1.9 eV, or 30% of an ionisation energy.", "In PBEsol, Quantum ESPRESSO's energies for each area differ from VASP's by 1.1% on average, in 82 of our bare films.", "On average over the 348 of our bare HfO2 films that had both, one-shot HSE06 differs from self-consistent HSE06 by 0.3% in the energy for each area, +0.05 eV (+0.6%) in the ionisation energy and +0.13 eV (+2.5%) in the gap.", "Another code, our DFT code, with its own PAW files, puts the polar, antipolar and tetragonal crystals' r²SCAN+rVV10 energies over the monoclinic's within 2.1 meV per cation of VASP's, and within 3.5%."], "doubts": ["Some of these results are doubtful; see the notes after them."], "thickness_at_the_crystal's_density_nm": 1.43, "r²SCAN+rVV10_phase": "Of the 81 bonds that its middle has as cut, it has broken 0, and it has made 1 new. As vectors they lie 0.10 Å from the crystal's. The coordination there is 6.8. So it keeps its phase.", "energies": {"about": "The film's energy over that of its crystal under the same strain and the gases, for the area of its two faces, so it's their mean. The cell takes up 1 H2O, as free molecules at 0 K.", "surface_energy_J_per_m2": {"r²SCAN+rVV10": 1.583, "r²SCAN": 1.357, "PBEsol": 1.258, "LDA": 1.402, "one-shot HSE06": 1.243, "HSE06": 1.237, "spread_as_percent_of_the_main_value": 22}, "the_compound's_usual_phase": "monoclinic (P2₁/c)", "the_film's_energy_over_that_phase's_crystal_and_the_gases_meV_per_cation": {"r²SCAN+rVV10": 526.2, "r²SCAN": 471.2, "PBEsol": 444.8, "LDA": 494.1, "one-shot HSE06": 451.0, "HSE06": 449.9}, "its_own_crystal's_part_of_that_meV_per_cation": {"r²SCAN+rVV10": 63.3, "r²SCAN": 74.1, "PBEsol": 76.7, "LDA": 83.8, "one-shot HSE06": 87.4, "HSE06": 88.0}, "energy_of_the_change_from_the_bare_film_eV": {"for": "each pair of charges", "r²SCAN+rVV10": -3.156, "r²SCAN": -3.005, "PBEsol": -2.821, "LDA": -3.079, "one-shot HSE06": -2.736, "HSE06": -2.727, "methods_agree_on_the_sign": "yes"}}, "r²SCAN+rVV10_stress": {"about": "The film's stress beyond its crystal's, as the mean of its two faces. It's positive where a face would shrink, and x is along the cell's first axis.", "surface_stress_N_per_m": {"xx": -2.45, "yy": 2.09, "xy": -0.62}, "the_crystal's_own_GPa": {"xx": 6.54, "yy": 5.15, "xy": 0.05}}, "r²SCAN+rVV10_polarisation": {"the_crystal's_bound_charge_by_formal_charges": "0.87 e on each face of the cell (37 μC/cm²), positive on the bottom", "opposite_charge_of_the_moved_ions_e": 1, "cations'_mean_shift_against_the_anions_along_x_y_and_the_normal_A": {"in_the_crystal": [0.0, -0.194, -0.195], "in_the_film's_middle": [-0.001, -0.189, -0.212]}, "about_that_shift": "The film's is the crystal's, plus the mean change in each middle cation's offset from the centre of the 8 anions that are its nearest in the unstrained crystal.", "that_shift_in_the_middle_along_the_crystal's_as_percent_of_it": 103}, "levels_eV": {"the_top's_vacuum_over_the_bottom's": {"r²SCAN+rVV10": -1.63, "r²SCAN": -1.64, "PBEsol": -1.45, "LDA": -1.38, "HSE06": -1.84}, "about_the_edges": "Against the vacuum beside each face. The film's own edges are its last filled and first empty levels, wherever in the film they lie. The crystal's edges are those of the bulk, placed by the mean potential at the middle layers' cations, so they leave out surface states and confinement.", "the_film's_own_edges": {"r²SCAN+rVV10": {"top": {"ionisation_energy": 5.29, "electron_affinity": 1.66}, "bottom": {"ionisation_energy": 6.93, "electron_affinity": 3.3}, "gap": 3.63}, "one-shot HSE06": {"top": {"ionisation_energy": 6.05, "electron_affinity": 1.4}, "bottom": {"ionisation_energy": 7.69, "electron_affinity": 3.04}, "gap": 4.65}, "HSE06": {"top": {"ionisation_energy": 5.86, "electron_affinity": 1.46}, "bottom": {"ionisation_energy": 7.7, "electron_affinity": 3.3}, "gap": 4.4}}, "the_crystal's_edges": {"r²SCAN+rVV10": {"top": {"ionisation_energy": 5.96, "electron_affinity": 1.14}, "bottom": {"ionisation_energy": 7.6, "electron_affinity": 2.78}, "gap": 4.83}, "one-shot HSE06": {"top": {"ionisation_energy": 6.71, "electron_affinity": 0.64}, "bottom": {"ionisation_energy": 8.35, "electron_affinity": 2.28}, "gap": 6.07}, "HSE06": {"top": {"ionisation_energy": 6.59, "electron_affinity": 0.62}, "bottom": {"ionisation_energy": 8.43, "electron_affinity": 2.46}, "gap": 5.97}}, "change_in_the_crystal's_ionisation_energy_from_the_bare_film_as_the_faces'_mean": {"r²SCAN+rVV10": 0.21, "one-shot HSE06": 0.21, "HSE06": 0.25, "methods_agree_on_the_sign": "yes"}}, "r²SCAN+rVV10_structure": {"about": "Coordinations are Hoppe's effective ones, with their weighted bond lengths. An anion's charge is Bader's, with its hydrogens'. A face's anions are those down to 1.2 Å under its outer layer of cations.", "space_group_within_0.05_A": "P1", "its_cut_leaves_two_like_faces": false, "the_crystal": {"coordination": 6.8, "bond_A": 2.14, "bader_charge_e": 2.67, "anions": ["4 O on 3 cations at 2.11 Å, -1.33 e", "4 O on 4 cations at 2.19 Å, -1.34 e"]}, "layers_of_cations_from_the_top": {"coordination": [5.0, 6.5, 6.7, 6.8, 6.8, 6.9, 6.3, 5.7], "bond_A": [2.068, 2.135, 2.138, 2.141, 2.139, 2.139, 2.117, 2.086], "bader_charge_e": [2.6, 2.66, 2.66, 2.67, 2.66, 2.66, 2.63, 2.62]}, "spacings_between_them_A": [1.575, 1.899, 1.752, 1.822, 1.747, 1.953, 1.369], "their_changes_from_the_crystal's_percent": [-12.0, 6.1, -2.1, 1.7, -2.4, 9.1, -23.6], "each_face's_anions_and_any_foreign_ones_inside": {"top": ["1 O on 2 cations at 1.98 Å, -1.25 e", "3 O on 3 cations at 2.15 Å, -1.32 e", "1 OH on 2 cations at 2.23 Å, -0.71 e"], "bottom": ["1 O on 2 cations at 1.97 Å, -1.23 e", "3 O on 3 cations at 2.11 Å, -1.30 e", "1 OH on 1 cation at 1.93 Å, -0.63 e"]}, "cell_A": [[5.09, 0.0, 0.0], [0.0, 7.367, 0.0], [0.0, 0.0, 29.8]], "fractional_positions": {"H": "0.0821 0.9785 0.7649; 0.0713 0.1585 0.2351", "O": "0.8925 0.9806 0.7618; 0.5677 0.4784 0.7343; 0.0587 0.6095 0.7285; 0.4652 0.0042 0.7268; 0.0590 0.2334 0.6983; 0.4539 0.7376 0.6715; 0.9216 0.8613 0.6692; 0.5213 0.2576 0.6667; 0.9297 0.4981 0.6374; 0.5363 0.9958 0.6119; 0.0642 0.1179 0.6091; 0.4653 0.5155 0.6072; 0.0663 0.7574 0.5768; 0.4578 0.2550 0.5516; 0.9290 0.3766 0.5485; 0.5320 0.7740 0.5475; 0.9255 0.0166 0.5163; 0.5390 0.5134 0.4923; 0.0628 0.6330 0.4883; 0.4558 0.0312 0.4879; 0.0668 0.2763 0.4557; 0.4520 0.7758 0.4319; 0.9267 0.8903 0.4281; 0.5414 0.2837 0.4277; 0.9915 0.5339 0.3858; 0.4952 0.5399 0.3739; 0.5328 0.0309 0.3703; 0.0499 0.1378 0.3670; 0.0135 0.8062 0.3288; 0.4157 0.2941 0.3143; 0.4810 0.7798 0.3108; 0.9041 0.4202 0.3057; 0.1105 0.0574 0.2541", "Hf": "0.7101 0.2246 0.7262; 0.7359 0.7533 0.7235; 0.2516 0.4884 0.6786; 0.2649 0.0098 0.6654; 0.7253 0.7370 0.6120; 0.7330 0.2761 0.6045; 0.2641 0.9982 0.5529; 0.2619 0.5317 0.5460; 0.7267 0.2533 0.4920; 0.7318 0.7926 0.4846; 0.2773 0.5090 0.4350; 0.2582 0.0492 0.4244; 0.7141 0.7789 0.3701; 0.7258 0.3044 0.3581; 0.2178 0.5538 0.3234; 0.2623 0.0219 0.3130"}}, "notes_on_the_results": {"doubts": ["The bare film that its change counts from is only metastable, 0.25 J/m² over one that has left the phase, in r²SCAN+rVV10."]}, "run_times": ["a crystal's r²SCAN+rVV10 relaxation in VASP, with steps from PET-MAD (12 atoms): 430 s on 8 vCPUs (AMD EPYC).", "a crystal's r²SCAN+rVV10 relaxation in VASP, with steps from PET-MAD, 2 runs (12 atoms): 429 to 473 s each on 16 vCPUs (AMD EPYC).", "a search of the faces with the learned potential PET-MAD, 5 runs (48 to 51 atoms): 224 to 465 s each on 16 vCPUs (AMD EPYC, Intel Xeon).", "a film's r²SCAN+rVV10 relaxation in VASP, with steps from PET-MAD, 7 runs (48 to 51 atoms): 361 to 1,016 s each on 16 vCPUs (AMD EPYC, Intel Xeon).", "relaxations with the learned potential PET-MAD, 6 runs (48 to 51 atoms): 32 to 105 s each on 8 vCPUs (AMD EPYC, Intel Xeon).", "a film's single points in VASP, in r²SCAN+rVV10, r²SCAN, PBEsol and the LDA, with Bader's charges by critic2, 2 runs (48 to 51 atoms): 518 to 772 s each on 16 vCPUs (AMD EPYC, Intel Xeon).", "a film's one-shot HSE06 single point in VASP, after one in r²SCAN+rVV10, 2 runs (48 to 51 atoms): 667 to 763 s each on 16 vCPUs (AMD EPYC).", "a film's HSE06 single point in VASP, after one in r²SCAN+rVV10, 2 runs (48 to 51 atoms): 2,956 to 6,696 s each on 32 vCPUs (AMD EPYC, Intel Xeon).", "a crystal's single points in VASP, in r²SCAN+rVV10, r²SCAN, PBEsol and the LDA, with Bader's charges by critic2, 3 runs (12 atoms): 183 to 257 s each on 8 vCPUs (AMD EPYC).", "a crystal's one-shot HSE06 single point in VASP, after one in r²SCAN+rVV10, 4 runs (12 atoms): 124 to 235 s each on 8 vCPUs (AMD EPYC).", "a crystal's HSE06 single point in VASP, after one in r²SCAN+rVV10, 4 runs (12 atoms): 583 to 751 s each on 32 vCPUs (AMD EPYC, Intel Xeon).", "a crystal's single points in VASP, in r²SCAN+rVV10, r²SCAN, PBEsol and the LDA, with Bader's charges by critic2 (12 atoms): 176 s on 16 vCPUs (AMD EPYC).", "a molecule's r²SCAN+rVV10 relaxation in VASP, and its single points in the other functionals (3 atoms): 457 s on 16 vCPUs (AMD EPYC)."]}